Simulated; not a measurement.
{"formula": "CaMnRuAs2", "space_group": "I-4m2", "property": "orbital make-up of the electronic states", "method": {"name": "r²SCAN, with Löwdin's projections of the states", "program": "our DFT code", "known_error": "In our tests on 61 crystals, our DFT code and VASP agreed within 0.05 eV on a centre and 1 point on a share nine times in ten, but another choice of orbitals often changes a share by 10 to 60% of itself, and typically moves a centre by 0.1 eV, or by 0.3 for an early metal's d and 0.7 for a metal's p."}, "notes": ["Our DFT code projects the states on free atoms' orbitals, made orthogonal by Löwdin's method, and our own script averages over energy, so counts and shares are approximate.", "A shell's centre is the mean energy of the middle 80% of its filled states, over all its element's atoms, and its marks are the means around their 10% and 90% points. Its count includes its share of the bonds, so a formally empty shell has one too.", "Energies are from the Fermi level, and states are counted down to −12 eV, or −17 for As 4s and As 4p. A shell may have gaps between its marks, so its centre is a mean and needn't be a level. Weight in a distant band can pull a mark far out, and the centre too.", "Densities of states are of both spins, and are converged to about 5%, except beside narrow peaks and in dips. Those at the Fermi level are averaged over about 0.1 eV, so beside a steep edge they take in its tail.", "The rest of the states lies in shells that aren't named, such as most elements' outer s, or in no orbital, as between the atoms. Most metals' empty p shells aren't projected on, so their neighbours' counts and shares take in part of that weight.", "The empty d shell of Ca is projected on for the shares, and not for the counts.", "The d shell of Ca is wide enough to take in part of the neighbours' states, so its weight at the Fermi level can be too high.", "The remaining notes are on the crystal's structure and ground state.", "r²SCAN can give a metal moments that are too large, or that the real one lacks, and can choose the wrong order."], "caution": "The crystal's structure or ground state is in some doubt; see the notes after the results.", "structure": {"cell": {"a": 3.974, "c": 11.78}, "sites": [["Ca", "2a", 0, 0, 0], ["Mn", "2c", 0, 0.5, 0.25], ["Ru", "2d", 0, 0.5, 0.75], ["As", "4e", 0, 0, 0.3734]], "relaxed_in": "r²SCAN", "starting_structure": "a calculated one from the Alexandria database"}, "values": {"filled_shells": {"Mn 3d": {"electrons_per_atom": 5.7, "centre_eV": -3.02, "lower_mark_eV": -4.9, "upper_mark_eV": -1.1}, "Ru 4d": {"electrons_per_atom": 7.5, "centre_eV": -2.66, "lower_mark_eV": -5.1, "upper_mark_eV": -0.8}, "As 4s": {"electrons_per_atom": 1.7, "centre_eV": -11.91, "lower_mark_eV": -12.7, "upper_mark_eV": -6.9}, "As 4p": {"electrons_per_atom": 4.0, "centre_eV": -4.12, "lower_mark_eV": -5.9, "upper_mark_eV": -1.3}}, "states_at_the_fermi_level_per_eV_per_atom": 0.47, "mean_states_per_eV_per_atom_in_ranges_from_the_fermi_level": {"−1.5 to 0 eV": 0.57, "−0.3 to 0 eV": 0.46, "0 to 0.3 eV": 0.5, "0 to 1.5 eV": 0.59}, "shares_at_the_fermi_level_percent": {"Ru 4d": 37, "As 4p": 25, "Mn 3d": 16, "Ca 3d": 10, "As 4s": 4, "the rest": 7}, "states_at_the_fermi_level_per_eV_per_atom_of_its_element": {"Ca 3d": 0.25, "Mn 3d": 0.38, "Ru 4d": 0.88, "As 4s": 0.043, "As 4p": 0.3}}, "ground_state": {"method": "r²SCAN", "program": "our DFT code", "energy_above_hull_meV_per_atom": 128, "magnetic_order": "antiferromagnetic"}, "notes_on_the_results": {"notes": ["Within 1.5 eV of the Fermi level the density of states, per eV and atom and averaged over about 0.1 eV, is highest (0.81) at the lower end of that range. Within 1.5 eV of the Fermi level it is lowest (0.42) at +0.40 eV.", "The remaining notes are on the crystal's structure and ground state.", "In its magnetic order, a distortion strains the crystal by up to 0.3% and shifts atoms by up to 0.02 Å, which is averaged out in the structure that is given."]}, "run_times": {"this_property": ["Our DFT code, r²SCAN single point with density of states, 2 runs (10 atoms, 500 k-points, 2,601-point k-mesh for the density of states, spin-polarised): 4.3 to 5.7 min each on 16 vCPUs (AMD EPYC).", "Of these, the runs added for the analysis of the shells (methods run: r²SCAN) used 91 vCPU-minutes.", "Of these, the runs added for the analysis of the Fermi level (methods run: r²SCAN) used 69 vCPU-minutes.", "A calculation may also rest on runs that weren't added for it."]}}